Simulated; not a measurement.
{"formula": "Co2IO6", "space_group": "P2/m", "property": "electric field gradients and quadrupole couplings", "method": {"name": "r²SCAN+U (U = 2.3 eV on Co)", "program": "dft", "known_error": "In our tests on 74 crystals, none a known magnet or with a U, 83 quadrupole couplings lay typically 10% from the measured ones, but small ones can be far off, and in four salts with nearly degenerate d orbitals Fe's Mössbauer splittings were mostly 1.6 to 3 times too large."}, "notes": ["The gradients are for atoms at rest. Vzz is the tensor's principal value of largest size. A coupling is the size of eQVzz/h, for the isotope's tabulated quadrupole moment Q (Stone, IAEA, INDC(NDS)-0833, 2021). A site's number counts its element's sites in the structure's order.", "Spin–orbit coupling is left out, which can move the gradients at and beside I. In our tests it moved some heavy elements' by next to nothing, and Bi's in Bi₂Se₃ by over half.", "The gradients are those of the magnetic state, whose order, uneven filling of the orbitals or slight distortion can give a site a gradient or an asymmetry that the structure's symmetry forbids. Where it makes a site's atoms differ, the largest is given. An NQR line leaves out the hyperfine field of that order, which would split it.", "The remaining notes are on the crystal's structure and ground state.", "In our tests on oxides, the gap in r²SCAN with a U missed measured ones by 0.5 eV on average, and was about as often too wide as too narrow.", "r²SCAN+U can choose the wrong magnetic order, or give one to a crystal that really has none.", "With a U, an order of the d orbitals can distort a crystal far more than it really does."], "caution": "Some of these results are doubtful; see the notes after them.", "structure": {"cell": {"a": 4.777, "b": 8.407, "c": 5.133, "beta": 91.02}, "sites": [["Co", "2i", 0, 0.1932, 0], ["Co", "2l", 0.5, 0.3055, 0.5], ["I", "1c", 0, 0, 0.5], ["I", "1e", 0.5, 0.5, 0], ["O", "2m", 0.1941, 0, 0.8144], ["O", "2n", 0.3001, 0.5, 0.3115], ["O", "4o", 0.2262, 0.163, 0.3531], ["O", "4o", 0.2802, 0.3406, 0.8324]], "relaxed_in": "r²SCAN+U (U = 2.3 eV on Co)", "starting_structure": "a calculated one from the Alexandria database"}, "values": {"sites": {"Co1": {"Vzz_1e21_V_per_m2": 8.73, "asymmetry": 0.93, "isotope": "59Co", "quadrupole_coupling_size_MHz": 88.6, "highest_NQR_line_MHz": 17.2}, "Co2": {"Vzz_1e21_V_per_m2": -19.0, "asymmetry": 0.07, "isotope": "59Co", "quadrupole_coupling_size_MHz": 193, "highest_NQR_line_MHz": 41.4}, "I1": {"Vzz_1e21_V_per_m2": -12.5, "asymmetry": 0.07, "Vzz_axis": "towards a neighbouring O", "isotope": "127I", "quadrupole_coupling_size_MHz": 207, "highest_NQR_line_MHz": 62.1}, "I2": {"Vzz_1e21_V_per_m2": -3.36, "asymmetry": 0.71, "Vzz_axis": "towards a neighbouring O", "isotope": "127I", "quadrupole_coupling_size_MHz": 55.9, "highest_NQR_line_MHz": 15.5}, "O1": {"Vzz_1e21_V_per_m2": 14.3, "asymmetry": 0.23, "isotope": "17O", "quadrupole_coupling_size_MHz": 8.87, "highest_NQR_line_MHz": 2.63}, "O2": {"Vzz_1e21_V_per_m2": 12.7, "asymmetry": 0.34, "isotope": "17O", "quadrupole_coupling_size_MHz": 7.84, "highest_NQR_line_MHz": 2.3}, "O3": {"Vzz_1e21_V_per_m2": 12.2, "asymmetry": 0.72, "isotope": "17O", "quadrupole_coupling_size_MHz": 7.57, "highest_NQR_line_MHz": 2.1}, "O4": {"Vzz_1e21_V_per_m2": 12.7, "asymmetry": 0.87, "isotope": "17O", "quadrupole_coupling_size_MHz": 7.85, "highest_NQR_line_MHz": 2.12}}}, "ground_state": {"method": "r²SCAN+U", "program": "dft", "energy_above_hull_meV_per_atom": 25, "magnetic_order": "antiferromagnetic", "kind_of_order_is_decided_in_this_method": false}, "notes_on_the_results": {"notes": ["By Löwdin's projections, I1's p orbital along the axis of Vzz holds 0.81 electrons, and the two across it 0.83 each on average; I2's p orbital along the axis of Vzz holds 0.82 electrons, and the two across it 0.84 each on average. These counts move charge from anions to cations, so they compare only between sites with like neighbours, and to about 0.03 electron. In our tests an imbalance of under 0.2 electron followed the gradient poorly.", "Where the asymmetry is near 1, Vzz's sign and axis say little.", "The remaining notes are on the crystal's structure and ground state.", "The crystal's relaxation began in space group Pnnm with 18 atoms in the primitive cell, and didn't keep that symmetry.", "The electrons with a U may settle in several states, and this is the lowest that a search found in this cell."]}, "run_times": {"this_property": ["r²SCAN+U single point with electric field gradients (18 atoms, 192 k-points, spin-polarised): 82 s on 16 vCPUs (Intel Xeon).", "r²SCAN+U single point (18 atoms, 192 k-points, spin-polarised): 2.6 min on 16 vCPUs (Intel Xeon).", "Together these used 63 vCPU-minutes."]}}